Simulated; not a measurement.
{"formula": "MnVO4", "space_group": "Pc", "property": "band gap", "method": {"name": "HSE06, without phonons or spin–orbit coupling", "program": "dft", "known_error": "In our tests on 44 magnetic insulators of 3d metals, HSE06 missed the measured gap, mostly an edge of absorption, by 0.7 eV on average, and was usually too wide."}, "notes": ["The least direct gap is taken within one spin.", "HSE06's band edges were sought on its k-mesh, at points where the ground state's bands lie at or near their edges, and where its own levels pointed to a narrower gap. So a place that symmetry doesn't fix is usually taken from those bands, and is only rough.", "HSE06 can hold up moments and open a false gap in a compound that is really a metal, as many with one d electron or a mixed valence are.", "Coordinates of k are in the reciprocal axes of the conventional cell.", "The remaining notes are on the crystal's structure and ground state.", "r²SCAN+U can choose the wrong magnetic order, or give one to a crystal that really has none.", "With a U, an order of the d orbitals can distort a crystal far more than it really does."], "caution": "The crystal's structure or ground state is in some doubt; see the notes after the results.", "values": {"band_gap_eV": 1.74, "gap_type": "indirect", "valence_top_at": "near k = (0.43, 0.02, 0.33)", "conduction_bottom_at": "Γ", "least_direct_gap_eV": 1.86, "least_direct_gap_at": "Γ", "sizes_of_the_largest_moments_within_atomic_spheres_μB": {"Mn": 3.31, "V": 0.13}}, "structure": {"cell": {"a": 4.818, "b": 4.45, "c": 5.654, "beta": 93.32}, "sites": [["Mn", "2a", 0, 0.243, 0], ["V", "2a", 0.4967, 0.2454, 0.6546], ["O", "2a", 0.1894, 0.0238, 0.7176], ["O", "2a", 0.3381, 0.4908, 0.971], ["O", "2a", 0.6563, 0.0019, 0.9714], ["O", "2a", 0.8077, 0.4576, 0.7517]], "relaxed_in": "r²SCAN+U (U = 1.7 eV on Mn and 1 eV on V)", "starting_structure": "a calculated one from the Alexandria database"}, "ground_state": {"method": "r²SCAN+U", "program": "dft", "energy_above_hull_meV_per_atom": 43, "band_gap_eV": 0.58, "magnetic_order": "ferromagnetic"}, "notes_on_the_results": {"notes": ["Both edges belong to the majority spin.", "The remaining notes are on the crystal's structure and ground state.", "The crystal's relaxation began in space group Pnc2 with 12 atoms in the primitive cell, and didn't keep that symmetry.", "Another structure of this formula, one from the Materials Project in space group Imma, lies 38 meV per atom below the crystal.", "The gap depends on the magnetic order: on the k-points of the final runs in r²SCAN+U, an order with opposed spins at +17.0 meV per Mn has a gap about 0.5 eV wider than the given order's."]}, "run_times": {"this_property": ["HSE06 single point with band energies (12 atoms, 75 k-points, bands at 13 k-points, spin-polarised): 70 s on 16 vCPUs (Intel Xeon)."]}}